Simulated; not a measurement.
{"fragment": "OOH", "formula": "HO2", "covered_by": "PF3*, 3 in the cell, or 2.9 a nm²", "face": "Ir(111)", "about": "Part of a network of reactions for the thermal atomic layer deposition of Ir on itself. The slab was cut from the crystal at rev-vdW-DF2's lattice (a = 3.859 Å), and is 11.1 Å thick, with its lowest 67% of atoms held. In rev-vdW-DF2's tests of this slab with Cl, CO and an adatom, a finer k-mesh than the energies' moved an energy of adsorption by up to 0.02 eV (1.0%), a wider cell (where the site was the same) by 0.05 eV (2.3%), and more held layers by 0.06 eV (2.9%), where the percentages are of those energies' mean size.", "method": "Plane-wave PAW DFT in our DFT code. rev-vdW-DF2 made the structures and vibrations, from starts that learned potentials proposed, and r²SCAN+rVV10, optB88-vdW and RPBE are single points on those structures. optB88-vdW is close kin to rev-vdW-DF2, so their agreement shows little. RPBE has no dispersion, so it binds large fragments too weakly, to the slab and to each other. A star marks what is adsorbed. Energies are electronic, with no zero-point energy unless they say so. PET-MAD ran with D3 dispersion. The slab is Ir96, with its lowest 64 atoms held, in a cell of 1.03 nm² by 27.5 Å, with a dipole correction. Its k-mesh is 2×2 shifted for structures and 3×3 shifted for energies, which are extrapolated from a Gaussian smearing of 0.2 eV. Each energy had a search for lower electronic states. rev-vdW-DF2's also tested for a magnet, and the other methods have spin only where it found one. In a bond or a structure the slab's atoms are marked (s) and the layer's (l), and z is from the slab's highest atom under the layer alone. Atoms count as bonded within 1.22 times the sum of their covalent radii plus 0.1 Å, and hollows of different stacking aren't told apart. The layer's copies are spectators, and whatever the equation names is added to them. Every structure has that same count, which stay whole on the slab but are arranged anew, and its energy is taken against the layer alone, as its own search arranged it, which needn't be the lowest way. What is added can squeeze the spectators into the rest of a small cell, which can cost more than on a wide face at this coverage. Only a metal atom that is added, bare or in a complex, may bond to spectators, and not if one of its ligands is their like. Any other bond to one counts as another species, and so as another step. Whether such a layer would form, or last at a process's temperature, isn't tested here.", "the_layer_alone_in_rev-vdW-DF2": {"copies_by_their_bonds": {"P to 1 Ir": 3}}, "known_errors": ["Against 9 binding energies of H, O and small molecules on Ru, Rh and Ir, derived from measurements, the mean absolute error was 0.33 eV (29% of the mean size) in rev-vdW-DF2, 0.49 (43%) in r²SCAN+rVV10, 0.33 (29%) in optB88-vdW and 0.29 (25%) in RPBE. In rev-vdW-DF2, all of them were too strong. RPBE's error is mostly that of NH₃ and two alkanes, which it binds too weakly or not at all. In rev-vdW-DF2, 7 differences between them of over 0.2 eV (0.61 on average) were 25% off, and 100% had the right sign. So rev-vdW-DF2 missed our pass mark (0.2 eV and 25%, with differences under 50% off and 85% right in sign). Trends between faces are barely tested. No measured case had a halogen, a precursor or a large ligand, or was on Mo or a compound.", "That check is of clean faces. Among spectators only two values were checked, water's binding among O on Ru and CO's barrier to burning among O on Rh (with 0.44 of a layer, against the measured 0.5), and the mean absolute error was 0.18 eV (20% of the mean size) in rev-vdW-DF2, 0.33 (37%) in r²SCAN+rVV10, 0.18 (21%) in optB88-vdW and 0.27 (30%) in RPBE. These are too few for a pass.", "A lower arrangement may exist. A fragment that is no step's reactant has seldom had such a start.", "Of 161 random states and tops on covered faces, a search twice as long from another seed found one lower by over 0.1 eV for 29 (18%), by 1.12 eV at most, and only a higher one for 25. It found one for 1 of the 2 that had none.", "In 14 random cases with no spin in the narrower cells, VASP's r²SCAN+rVV10 gave the saddles' heights over their two ends within 0.008 eV of this program's on average (1.0% of their mean size), and 0.04 eV at worst."], "search": "The learned potential PET-MAD relaxed 72 starts, and then 32 changes to the lowest. Some were set aside, as it broke up (46 starts); it bonded to a spectator (1 start). Another learned potential relaxed the lowest again. DFT relaxed 5 of the proposed structures.", "run_times": ["a search for a fragment's layers with the learned potential PET-MAD (128 atoms): 2,328 s on 16 vCPUs (AMD EPYC).", "anneals by molecular dynamics, and relaxations with a learned potential, and not DFT (108 atoms): 124 s on one shared H100.", "relaxations with a learned potential, and not DFT, 2 runs (108 to 111 atoms): 2 s each on one shared H100.", "rev-vdW-DF2 relaxation of a slab in our DFT code, 9 runs (108 to 111 atoms): 72 to 539 s each on 16 vCPUs (AMD EPYC, Intel Xeon).", "rev-vdW-DF2 single point on a slab in our DFT code, with a search for lower electronic states, 2 runs (108 atoms): 36 to 459 s each on 16 vCPUs (AMD EPYC).", "a search for a fragment's poses with the learned potential PET-MAD (99 atoms): 360 s on 16 vCPUs (AMD EPYC).", "a search for a fragment's poses among spectators with the learned potential PET-MAD (111 atoms): 1,191 s on 16 vCPUs (Intel Xeon).", "r²SCAN+rVV10 single point on a slab in our DFT code, with a search for lower electronic states (108 atoms): 253 s on 16 vCPUs (AMD EPYC).", "optB88-vdW single point on a slab in our DFT code, with a search for lower electronic states (108 atoms): 64 s on 16 vCPUs (AMD EPYC).", "RPBE single point on a slab in our DFT code, with a search for lower electronic states (108 atoms): 71 s on 16 vCPUs (AMD EPYC)."]}